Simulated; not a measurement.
{"material": "amorphous Si₀.₉Zn₀.₁O₁.₉ on 4H-SiC", "family": "amorphous insulators on GaN and silicon carbide", "design": {"channel": "4H-SiC", "host": "Si", "guest": "Zn", "share": 0.1, "nitrogen": 0}, "what": "one cell of amorphous Si₀.₉Zn₀.₁O₁.₉", "formula": "Zn4O76Si36", "method": "Quenched from the melt with the learned potential PET-MAD, which also gave the vibrations, and relaxed with its cell in r²SCAN (our DFT code). The gap with vibrations is from one snapshot, so its difference from the gap at rest is noisy. A gap is at Γ. It passes over one filled level for every 20 anions, and up to as many empty ones that are spread over fewer than ten atoms. The optical permittivity is from r²SCAN in VASP.", "check_against_measurements": {"summary": "Barriers for holes were compared with 18 photoemission values from three groups, mostly of simple oxides on GaN. A change of insulator within one group's values was 0.63 eV off, against 1.03 eV for predicting no change, but among the metal oxides alone it was hardly better than predicting no change. Barriers for electrons failed the same check (1.6 eV off, no better than no change), and oxynitrides, the interface's own dipole and the other properties are unchecked.", "properties": {"barrier for holes": {"bar": "missed, with an error in a change of 0.63 eV, where 0.5 was allowed and predicting no change gives 1.03", "least_change_taken_as_resolved": "0.65 eV"}}, "failed": {"barrier for electrons": "an error in a change of 1.63 eV, against a bar of 0.50 and 1.60 for predicting no change"}}, "known_limit": "Against 12 measured cases on GaN and SiC, ten of this method's conduction edges were within about 0.8 eV, as often high as low. MgO's was about 3 eV too low, and that of an oxide of Al and Ti 1.5 eV too high. So a change in the barrier for electrons between insulators was no better than predicting none.", "caveats": ["By our own rule, a cell is partly crystallised if its cations' strongest Bragg peak is over half a perfect crystal's. Glassy ones have 0.15 to 0.4 of it, and some lie between.", "The hybrid's gaps of these glasses can miss those of real films by about 2 eV either way. Silica's is 9.9 eV against a measured 8.9 (Afanas'ev and Stesmans, 2000), and MgO's barriers on GaN are 2.3 eV for holes and 0.1 for electrons, against a measured 1.2 and 2.8 (Supardan and colleagues, 2019)."], "quench_ps": 13.8, "partly_crystallised": false, "density_g_cm3": 2.183, "optical_permittivity_zz": 2.066, "gap_ev": {"r2scan": 5.949, "hse06": 5.682, "dielectric_dependent_pbe0": 8.91, "dielectric_dependent_pbe0_with_vibrations": 8.853}, "cations": {"Si": {"anions_around": 4.0, "median_bond_angstrom": 1.621}, "Zn": {"anions_around": 3.5, "median_bond_angstrom": 1.981}}, "largest_force_left_ev_angstrom": 0.043, "structure_from_learned_potential": {"lattice_angstrom": [[12.331, 0.0, 0.0], [0.0, 12.331, 0.0], [0.0, 0.0, 12.331]], "sites_fractional": [["O", 0.9127, 0.1147, 0.6573], ["O", 0.5232, 0.9283, 0.7657], ["O", 0.6044, 0.2722, 0.2052], ["O", 0.2093, 0.1269, 0.2685], ["O", 0.5845, 0.7642, 0.4387], ["O", 0.5667, 0.9415, 0.5581], ["O", 0.0724, 0.7702, 0.0198], ["Si", 0.1567, 0.3198, 0.5516], ["O", 0.7591, 0.6403, 0.4123], ["O", 0.4799, 0.3852, 0.3346], ["O", 0.5406, 0.1225, 0.6718], ["O", 0.463, 0.7759, 0.1642], ["O", 0.4977, 0.149, 0.8845], ["O", 0.4158, 0.3658, 0.1367], ["Si", 0.2999, 0.483, 0.6973], ["O", 0.2653, 0.6078, 0.6749], ["Si", 0.5365, 0.4397, 0.7707], ["Si", 0.177, 0.0591, 0.8072], ["O", 0.5723, 0.5465, 0.4599], ["O", 0.3002, 0.0094, 0.8322], ["O", 0.1478, 0.6011, 0.9071], ["Si", 0.3201, 0.4549, 0.1241], ["Zn", 0.3815, 0.8481, 0.7163], ["Si", 0.6204, 0.521, 0.9952], ["Si", 0.5589, 0.4913, 0.3373], ["O", 0.3019, 0.7993, 0.8408], ["Si", 0.0809, 0.1198, 0.2334], ["O", 0.8565, 0.9266, 0.5593], ["O", 0.3997, 0.9059, 0.001], ["Si", 0.1795, 0.0748, 0.0259], ["Si", 0.9692, 0.3384, 0.9062], ["Si", 0.1382, 0.7513, 0.1322], ["O", 0.2326, 0.7757, 0.5445], ["O", 0.1118, 0.9448, 0.8064], ["O", 0.2756, 0.4509, 0.8189], ["O", 0.0139, 0.4383, 0.1825], ["Si", 0.8417, 0.5526, 0.8875], ["O", 0.1949, 0.9216, 0.3962], ["O", 0.5414, 0.4823, 0.8958], ["O", 0.5228, 0.3139, 0.7606], ["Si", 0.8456, 0.0001, 0.6698], ["O", 0.0463, 0.2946, 0.6253], ["Si", 0.7349, 0.5648, 0.6734], ["O", 0.0308, 0.0206, 0.303], ["O", 0.6753, 0.4518, 0.2893], ["Si", 0.5017, 0.8382, 0.5108], ["O", 0.2899, 0.1262, 0.0772], ["O", 0.079, 0.083, 0.107], ["O", 0.0239, 0.7535, 0.8147], ["Si", 0.3714, 0.8641, 0.1294], ["Si", 0.1192, 0.5122, 0.2137], ["Si", 0.6952, 0.3683, 0.1879], ["Si", 0.048, 0.6849, 0.9228], ["O", 0.9432, 0.5297, 0.4235], ["O", 0.4153, 0.1828, 0.2494], ["O", 0.3278, 0.5935, 0.4757], ["O", 0.6665, 0.6604, 0.6093], ["Si", 0.4709, 0.192, 0.7637], ["O", 0.8716, 0.4244, 0.8807], ["O", 0.0828, 0.4003, 0.8937], ["Si", 0.1867, 0.4762, 0.9099], ["Si", 0.2351, 0.6455, 0.5499], ["O", 0.5609, 0.6181, 0.0595], ["O", 0.2528, 0.4404, 0.015], ["O", 0.8138, 0.6044, 0.7693], ["O", 0.1236, 0.1254, 0.7086], ["Si", 0.8592, 0.6004, 0.4896], ["Si", 0.4772, 0.2977, 0.2321], ["O", 0.9582, 0.295, 0.0307], ["O", 0.4588, 0.7602, 0.6094], ["O", 0.3475, 0.1928, 0.7244], ["O", 0.0085, 0.2302, 0.2352], ["O", 0.3983, 0.871, 0.4363], ["Zn", 0.4863, 0.0037, 0.8976], ["O", 0.0393, 0.8506, 0.6274], ["Si", 0.0795, 0.902, 0.3356], ["O", 0.5199, 0.5953, 0.2683], ["Si", 0.2898, 0.9022, 0.9151], ["O", 0.1995, 0.9458, 0.0019], ["O", 0.9009, 0.7105, 0.5472], ["Zn", 0.2929, 0.1253, 0.5984], ["O", 0.2642, 0.7892, 0.1246], ["O", 0.3663, 0.5781, 0.1285], ["O", 0.965, 0.2413, 0.8178], ["O", 0.2981, 0.9674, 0.5951], ["O", 0.3621, 0.9737, 0.2032], ["Si", 0.0192, 0.869, 0.7559], ["O", 0.4373, 0.4946, 0.6936], ["O", 0.2275, 0.4371, 0.215], ["Si", 0.6482, 0.6584, 0.4776], ["O", 0.8122, 0.5165, 0.5798], ["Si", 0.0084, 0.1955, 0.7017], ["O", 0.1508, 0.1327, 0.913], ["O", 0.2136, 0.2145, 0.5069], ["O", 0.7184, 0.0125, 0.6958], ["O", 0.648, 0.4776, 0.7144], ["O", 0.9388, 0.6159, 0.9468], ["Si", 0.476, 0.6443, 0.1553], ["Si", 0.5883, 0.0011, 0.6743], ["Si", 0.3217, 0.1023, 0.2037], ["Si", 0.9468, 0.833, 0.5359], ["O", 0.7318, 0.5724, 0.9535], ["Si", 0.2781, 0.8874, 0.4924], ["O", 0.9944, 0.8448, 0.4158], ["O", 0.13, 0.6193, 0.1385], ["O", 0.6569, 0.4235, 0.075], ["O", 0.1125, 0.5993, 0.5342], ["O", 0.9028, 0.9306, 0.7675], ["O", 0.1079, 0.395, 0.4545], ["Zn", 0.4488, 0.6048, 0.5688], ["Si", 0.0726, 0.5186, 0.4401], ["O", 0.0886, 0.8217, 0.2312], ["O", 0.1178, 0.5684, 0.3298], ["Si", 0.9509, 0.3235, 0.1596], ["O", 0.2434, 0.3986, 0.6171], ["O", 0.8212, 0.332, 0.1883]]}, "structure_after_r2scan": {"lattice_angstrom": [[12.312, -0.028, -0.267], [-0.028, 11.951, -0.277], [-0.267, -0.277, 12.877]], "sites_fractional": [["O", 0.9212, 0.1014, 0.6585], ["O", 0.5305, 0.9241, 0.7695], ["O", 0.6048, 0.276, 0.1844], ["O", 0.2053, 0.1381, 0.264], ["O", 0.5902, 0.7688, 0.4438], ["O", 0.5621, 0.9424, 0.5698], ["O", 0.0595, 0.7767, 0.0403], ["Si", 0.1527, 0.304, 0.5565], ["O", 0.7619, 0.63, 0.4181], ["O", 0.486, 0.3907, 0.3174], ["O", 0.5507, 0.1238, 0.6903], ["O", 0.4632, 0.7868, 0.1617], ["O", 0.5087, 0.1513, 0.8929], ["O", 0.418, 0.3688, 0.1235], ["Si", 0.2926, 0.486, 0.6992], ["O", 0.2633, 0.6123, 0.666], ["Si", 0.5368, 0.4504, 0.7723], ["Si", 0.1707, 0.0697, 0.8225], ["O", 0.5743, 0.5475, 0.4484], ["O", 0.297, 0.0297, 0.8493], ["O", 0.1508, 0.6119, 0.9315], ["Si", 0.32, 0.4572, 0.1121], ["Zn", 0.3849, 0.8452, 0.7103], ["Si", 0.6222, 0.5353, 0.9911], ["Si", 0.5639, 0.5002, 0.3241], ["O", 0.3141, 0.8103, 0.8331], ["Si", 0.0765, 0.117, 0.2302], ["O", 0.8578, 0.9091, 0.5649], ["O", 0.3973, 0.913, 0.0049], ["Si", 0.1647, 0.0632, 0.0298], ["Si", 0.961, 0.3428, 0.901], ["Si", 0.1352, 0.7601, 0.1449], ["O", 0.2269, 0.7643, 0.5226], ["O", 0.116, 0.9496, 0.7966], ["O", 0.2622, 0.4693, 0.8157], ["O", 0.0151, 0.4376, 0.1624], ["Si", 0.8362, 0.5613, 0.8853], ["O", 0.1972, 0.9377, 0.4112], ["O", 0.5411, 0.5063, 0.8898], ["O", 0.5403, 0.32, 0.7785], ["Si", 0.8495, 0.9876, 0.6715], ["O", 0.0393, 0.289, 0.6212], ["Si", 0.7357, 0.5679, 0.6708], ["O", 0.0306, 0.0303, 0.3111], ["O", 0.6768, 0.463, 0.2702], ["Si", 0.502, 0.8343, 0.5151], ["O", 0.2733, 0.1268, 0.0794], ["O", 0.0746, 0.0538, 0.115], ["O", 0.0356, 0.757, 0.8295], ["Si", 0.3686, 0.8716, 0.1261], ["Si", 0.1195, 0.5086, 0.2107], ["Si", 0.6941, 0.3758, 0.1698], ["Si", 0.0471, 0.6943, 0.9371], ["O", 0.9365, 0.4968, 0.4287], ["O", 0.4138, 0.1913, 0.2385], ["O", 0.3259, 0.57, 0.4781], ["O", 0.6749, 0.666, 0.6043], ["Si", 0.4834, 0.1968, 0.7781], ["O", 0.8602, 0.4279, 0.8797], ["O", 0.0738, 0.4096, 0.892], ["Si", 0.1831, 0.4824, 0.9107], ["Si", 0.2336, 0.6323, 0.5419], ["O", 0.5664, 0.6288, 0.0647], ["O", 0.2542, 0.4329, 0.0042], ["O", 0.8121, 0.6089, 0.7698], ["O", 0.1303, 0.1456, 0.7296], ["Si", 0.8612, 0.5812, 0.4914], ["Si", 0.4802, 0.3028, 0.2156], ["O", 0.9515, 0.2915, 0.0156], ["O", 0.4612, 0.7508, 0.6036], ["O", 0.3605, 0.2029, 0.7349], ["O", 0.0024, 0.2276, 0.2136], ["O", 0.3971, 0.867, 0.4426], ["Zn", 0.4967, 0.0009, 0.8988], ["O", 0.0446, 0.8344, 0.6352], ["Si", 0.0816, 0.9121, 0.3493], ["O", 0.519, 0.607, 0.2636], ["Si", 0.294, 0.9107, 0.9126], ["O", 0.1941, 0.936, 0.9892], ["O", 0.918, 0.6945, 0.5379], ["Zn", 0.2977, 0.1184, 0.6232], ["O", 0.2592, 0.7975, 0.1265], ["O", 0.3684, 0.5838, 0.1172], ["O", 0.9558, 0.2475, 0.8082], ["O", 0.3053, 0.9535, 0.6066], ["O", 0.3583, 0.9819, 0.2024], ["Si", 0.0247, 0.8616, 0.7572], ["O", 0.4303, 0.4902, 0.6973], ["O", 0.2322, 0.4401, 0.1999], ["Si", 0.6536, 0.6595, 0.478], ["O", 0.8114, 0.5098, 0.584], ["Si", 0.008, 0.1972, 0.7027], ["O", 0.1252, 0.1284, 0.9281], ["O", 0.2102, 0.1904, 0.5265], ["O", 0.725, 0.0045, 0.6989], ["O", 0.6392, 0.4905, 0.708], ["O", 0.9371, 0.6231, 0.9453], ["Si", 0.4785, 0.652, 0.1519], ["Si", 0.5934, 0.9978, 0.6845], ["Si", 0.3138, 0.1107, 0.1999], ["Si", 0.9562, 0.8232, 0.538], ["O", 0.7309, 0.5894, 0.9503], ["Si", 0.2794, 0.8833, 0.4963], ["O", 0.0018, 0.8533, 0.4272], ["O", 0.1301, 0.6265, 0.157], ["O", 0.6578, 0.431, 0.0609], ["O", 0.1125, 0.5792, 0.5254], ["O", 0.9059, 0.9185, 0.7657], ["O", 0.1094, 0.3665, 0.4527], ["Zn", 0.451, 0.5885, 0.5642], ["Si", 0.0681, 0.491, 0.4357], ["O", 0.0944, 0.8295, 0.2466], ["O", 0.1071, 0.5393, 0.3303], ["Si", 0.9468, 0.3219, 0.1401], ["O", 0.2353, 0.3923, 0.6233], ["O", 0.8195, 0.3363, 0.1688]]}, "run_times": ["r²SCAN and HSE06 on the channel's crystal in our DFT code (8 atoms): 8 s on 16 vCPUs (Intel Xeon).", "melt, quench and vibrations of the glass with PET-MAD, 6 runs (116 atoms): 1,247 to 2,965 s each on 4 vCPUs (AMD EPYC, Intel Xeon).", "r²SCAN relaxation of the glass in our DFT code, 6 runs (116 atoms): 167 to 259 s each on 16 vCPUs (AMD EPYC, Intel Xeon).", "levels of the glass in our DFT code, once with HSE06 and twice with dielectric-dependent PBE0, 6 runs (116 atoms): 216 to 389 s each on 16 vCPUs (AMD EPYC, Intel Xeon).", "melt and quench of the insulator on the channel with PET-MAD, 10 runs (290 atoms): 1,285 to 1,750 s each on 16 vCPUs (AMD EPYC).", "r²SCAN relaxation of the stack in our DFT code, 10 runs (386 atoms): 127 to 321 s each on 16 vCPUs (AMD EPYC, Intel Xeon)."]}